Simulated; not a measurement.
{"formula": "Y6SnSb5", "space_group": "C2/m", "property": "orbital make-up of the electronic states", "method": {"name": "r²SCAN+rVV10, with Löwdin's projections of the states", "program": "our DFT code", "known_error": "In our tests on 61 crystals, our DFT code and VASP agreed within 0.05 eV on a centre and 1 point on a share nine times in ten, but another choice of orbitals often changes a share by 10 to 60% of itself, and typically moves a centre by 0.1 eV, or by 0.3 for an early metal's d and 0.7 for a metal's p."}, "notes": ["Our DFT code projects the states on free atoms' orbitals, made orthogonal by Löwdin's method, and our own script averages over energy, so counts and shares are approximate.", "A shell's centre is the mean energy of the middle 80% of its filled states, over all its element's atoms, and its marks are the means around their 10% and 90% points. Its count includes its share of the bonds, so a formally empty shell has one too.", "Energies are from the Fermi level, and states are counted down to −17 eV. A shell may have gaps between its marks, so its centre is a mean and needn't be a level. Weight in a distant band can pull a mark far out, and the centre too.", "Densities of states are of both spins, and are converged to about 5%, except beside narrow peaks and in dips. Those at the Fermi level are averaged over about 0.1 eV, so beside a steep edge they take in its tail.", "The rest of the states lies in shells that aren't named, such as most elements' outer s, or in no orbital, as between the atoms. Most metals' empty p shells aren't projected on, so their neighbours' counts and shares take in part of that weight.", "The d shell of Y is wide enough to take in part of the neighbours' states, so its weight in the filled states and at the Fermi level can be too high.", "These states are calculated without spin–orbit coupling, which would split Sb 5p and Sn 5p."], "values": {"filled_shells": {"Y 4d": {"electrons_per_atom": 2.0, "centre_eV": null, "lower_mark_eV": null, "upper_mark_eV": -0.5}, "Sn 5s": {"electrons_per_atom": 1.4, "centre_eV": -6.67, "lower_mark_eV": -6.7, "upper_mark_eV": -5.4}, "Sn 5p": {"electrons_per_atom": 3.2, "centre_eV": -1.0, "lower_mark_eV": -2.9, "upper_mark_eV": -0.2}, "Sb 5s": {"electrons_per_atom": 1.5, "centre_eV": -8.8, "lower_mark_eV": -9.3, "upper_mark_eV": -8.0}, "Sb 5p": {"electrons_per_atom": 3.9, "centre_eV": -1.94, "lower_mark_eV": -3.2, "upper_mark_eV": -0.8}}, "states_at_the_fermi_level_per_eV_per_atom": 0.27, "mean_states_per_eV_per_atom_in_ranges_from_the_fermi_level": {"−1.5 to 0 eV": 0.83, "−0.3 to 0 eV": 0.52, "0 to 0.3 eV": 0.17, "0 to 1.5 eV": 0.19}, "shares_at_the_fermi_level_percent": {"Y 4d": 38, "Sb 5p": 33, "Sn 5p": 26, "the rest": 2}, "states_at_the_fermi_level_per_eV_per_atom_of_its_element": {"Y 4d": 0.2, "Sn 5s": 0.002, "Sn 5p": 0.84, "Sb 5s": 0.002, "Sb 5p": 0.21}}, "structure": {"cell": {"a": 7.574, "b": 13.128, "c": 7.573, "beta": 109.47}, "sites": [["Y", "4i", 0.25, 0, 0.7499], ["Y", "8j", 0.2502, 0.3333, 0.7507], ["Sn", "2a", 0, 0, 0], ["Sb", "2d", 0, 0.5, 0.5], ["Sb", "4g", 0, 0.3335, 0], ["Sb", "4h", 0, 0.1672, 0.5]], "relaxed_in": "r²SCAN+rVV10", "starting_structure": "a calculated one from the Alexandria database"}, "ground_state": {"method": "r²SCAN+rVV10", "program": "our DFT code", "energy_above_hull_meV_per_atom": 47, "magnetic_order": "none"}, "notes_on_the_results": {"notes": ["Part of Y 4d lies far down, among the s bands, which pull its lower mark down to −7.0 eV, and can pull its centre too, which comes out at −2.00 eV, so neither is given as a value.", "Within 1.5 eV of the Fermi level the density of states, per eV and atom and averaged over about 0.1 eV, is highest (1.72) at the lower end of that range. Within 1.5 eV of the Fermi level it is lowest (0.13) at +0.45 eV."]}, "run_times": {"this_property": ["Our DFT code, r²SCAN+rVV10 single point with density of states (12 atoms, 180 k-points, 1,089-point k-mesh for the density of states): 61 s on 16 vCPUs (AMD EPYC)."]}}